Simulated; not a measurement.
{"formula": "Ca3ZnIn2", "space_group": "Cmmm", "property": "orbital make-up of the electronic states", "method": {"name": "r²SCAN, with Löwdin's projections of the states", "program": "our DFT code", "known_error": "In our tests on 61 crystals, our DFT code and VASP agreed within 0.05 eV on a centre and 1 point on a share nine times in ten, but another choice of orbitals often changes a share by 10 to 60% of itself, and typically moves a centre by 0.1 eV, or by 0.3 for an early metal's d and 0.7 for a metal's p."}, "notes": ["Our DFT code projects the states on free atoms' orbitals, made orthogonal by Löwdin's method, and our own script averages over energy, so counts and shares are approximate.", "A shell's centre is the mean energy of the middle 80% of its filled states, over all its element's atoms, and its marks are the means around their 10% and 90% points. Its count includes its share of the bonds, so a formally empty shell has one too.", "In our tests against measurement (in arXiv:1505.05245 and arXiv:2007.11150), r²SCAN put the d states of Zn and Cd 1.6 to 3.2 eV too high.", "Energies are from the Fermi level, and states are counted down to −17 eV. A shell may have gaps between its marks, so its centre is a mean and needn't be a level. Weight in a distant band can pull a mark far out, and the centre too.", "Densities of states are of both spins, and are converged to about 5%, except beside narrow peaks and in dips. Those at the Fermi level are averaged over about 0.1 eV, so beside a steep edge they take in its tail.", "The rest of the states lies in shells that aren't named, such as most elements' outer s, or in no orbital, as between the atoms. Most metals' empty p shells aren't projected on, so their neighbours' counts and shares take in part of that weight.", "The empty d shell of Ca is projected on for the shares, and not for the counts.", "The d shell of Ca is wide enough to take in part of the neighbours' states, so its weight at the Fermi level can be too high.", "These states are calculated without spin–orbit coupling, which would split In 5p."], "structure": {"cell": {"a": 5.342, "b": 15.987, "c": 3.803}, "sites": [["Ca", "2a", 0, 0, 0], ["Ca", "4i", 0, 0.3408, 0], ["Zn", "2c", 0.5, 0, 0.5], ["In", "4j", 0, 0.1708, 0.5]], "relaxed_in": "r²SCAN", "starting_structure": "a calculated one from the Alexandria database"}, "values": {"filled_shells": {"Zn 3d": {"electrons_per_atom": 10.0, "centre_eV": -7.15, "lower_mark_eV": -7.2, "upper_mark_eV": -7.1}, "In 5s": {"electrons_per_atom": 1.6, "centre_eV": -5.25, "lower_mark_eV": -6.8, "upper_mark_eV": -2.3}, "In 5p": {"electrons_per_atom": 2.9, "centre_eV": -1.54, "lower_mark_eV": -4.3, "upper_mark_eV": -0.4}}, "states_at_the_fermi_level_per_eV_per_atom": 0.51, "mean_states_per_eV_per_atom_in_ranges_from_the_fermi_level": {"−1.5 to 0 eV": 0.61, "−0.3 to 0 eV": 0.53, "0 to 0.3 eV": 0.46, "0 to 1.5 eV": 0.46}, "shares_at_the_fermi_level_percent": {"Ca 3d": 42, "In 5p": 37, "In 5s": 3, "the rest": 19}, "states_at_the_fermi_level_per_eV_per_atom_of_its_element": {"Ca 3d": 0.42, "Zn 3d": 0.005, "In 5s": 0.04, "In 5p": 0.56}}, "ground_state": {"method": "r²SCAN", "program": "our DFT code", "energy_above_hull_meV_per_atom": 26, "magnetic_order": "none"}, "notes_on_the_results": {"notes": ["Within 1.5 eV of the Fermi level the density of states, per eV and atom and averaged over about 0.1 eV, is highest (0.84) at −1.15 eV. It stays above half of that from −1.83 to +0.58 eV, which reaches beyond those 1.5 eV. Within 1.5 eV of the Fermi level it is lowest (0.38) at +0.75 eV."]}, "run_times": {"this_property": ["Our DFT code, r²SCAN single point with density of states, 2 runs (6 atoms, 441 k-points, 2,873-point k-mesh for the density of states): 10 to 19 s each on 16 vCPUs (AMD EPYC).", "Of these, the runs added for the analysis of the shells (methods run: r²SCAN) used 5.1 vCPU-minutes.", "Of these, the runs added for the analysis of the Fermi level (methods run: r²SCAN) used 2.7 vCPU-minutes.", "A calculation may also rest on runs that weren't added for it."]}}